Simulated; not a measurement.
{"title": "Pd dissolved in NiAl", "series": ["Guests in NiAl, on the Al site", "Guests in NiAl, on the Ni site", "Pd in intermetallic compounds, on a host atom's site"], "method": "Plane-wave PAW DFT in our DFT code, in a neutral periodic cell of the ideal crystal, of fixed size, at 0 K, with no zero-point energy or spin–orbit coupling. The learned potential PET-OMat-S 1.0 proposed starting structures, and gives none of the values. r²SCAN relaxed them with quicker settings: a 2×2×2 k-mesh, a smearing of 0.2 eV, coarser grids, larger cores for a host's late metals, and plane waves that fade out around 390 eV. r²SCAN's energies are single points at those structures, on a 6×6×6 mesh (interpolated from a coarser one) with that cutoff at 510 eV and a search for lower electronic and magnetic states, and are extrapolated from a smearing of 0.1 eV to none. PBEsol, RPBE and optB86b-vdW gave single points on the coarse mesh, with spin only where r²SCAN has moments and with those structures stretched to each one's own lattice, and take r²SCAN's correction for the mesh.", "definitions": "A solution energy is that of putting one guest atom in the crystal, and is positive where that costs energy. The guest comes from face-centred cubic Pd. A removed host atom goes to a reservoir at either of two limits. Each is where the host meets that pure element (face-centred cubic Ni; face-centred cubic Al) or, if that comes first, where the other element's vacancies cost nothing. Each method has its own limits, which are named as in r²SCAN. These are outer bounds, which ignore antisites, the host's other compounds and any that the guest would form. A relaxation volume is by how much the defect would swell a free crystal, from the cell's pressure. The strain energy is roughly what that swelling would take off the solution energy, and hasn't been taken off. A route's highest saddle includes the making of any vacancy, and so is its activation energy in equilibrium, along its easiest direction. Routes and sites that aren't listed aren't compared, and may be lower.", "known_errors": "These solution energies haven't been checked against measurements. In compounds, activation energies were on average 51% off the measured ones, and 9 of 10 were too high. That misses our mark for the values. In tests, a final mesh 1.6 times as dense moved 9 solution energies by 0.03 eV on average (0.9% of their size, and 0.06 eV at most). Cells of twice the size moved 15 solution energies by 0.05 eV on average (1.4% of their size, and 0.19 eV at most). VASP in our DFT code's place moved 9 solution energies by 0.01 eV on average (0.3% of their size, and 0.03 eV at most).", "doubts": ["Some of these results are doubtful; see the notes after them."], "host": {"name": "NiAl", "structure": "CsCl type", "space_group": "Pm-3m (221)", "r²SCAN lattice constants, Å": [2.864, 2.864, 2.864], "r²SCAN bulk modulus, GPa": 176, "supercell": "108 sites, at least 12.15 Å from their images", "formation energy, eV per atom": {"r²SCAN": -0.67, "PBEsol": -0.67, "RPBE": -0.64, "optB86b-vdW": -0.66}, "r²SCAN mean Bader charges, e": {"Ni": -1.94, "Al": 1.94}, "r²SCAN chemical potentials, in eV from the pure elements'": {"Ni-rich": {"Ni": 0.0, "Al": -1.35}, "Al-rich (where Ni vacancies cost nothing)": {"Ni": -1.06, "Al": -0.29}}}, "sites": {"on the Ni site": {"solution energy, eV": {"against pure Ni": {"r²SCAN": -0.19, "PBEsol": -0.22, "RPBE": -0.21, "optB86b-vdW": -0.18}, "Ni-rich": {"r²SCAN": -0.19, "PBEsol": -0.22, "RPBE": -0.21, "optB86b-vdW": -0.18}, "Al-rich (where Ni vacancies cost nothing)": {"r²SCAN": -1.24, "PBEsol": -1.34, "RPBE": -1.25, "optB86b-vdW": -1.25}}, "agreement": "r²SCAN, PBEsol, RPBE and optB86b-vdW put its value against pure Ni from -0.22 to -0.18 eV, a spread of 21% of r²SCAN's value.", "in r²SCAN": {"guest's nearest atoms' distances, Å": {"Al": [2.54, 2.54, 2.54, 2.54, 2.54, 2.54, 2.54, 2.54], "Ni": [2.87, 2.87, 2.87, 2.87, 2.87, 2.87]}, "guest's Bader charge, e": -2.33, "guest's Bader volume, Å³": 21.9, "guest's moment, μB": 0.0, "relaxation volume, Å³": 5.4, "those distances in the perfect crystal, Å": {"Al": [2.48, 2.48, 2.48, 2.48, 2.48, 2.48, 2.48, 2.48], "Ni": [2.86, 2.86, 2.86, 2.86, 2.86, 2.86]}, "guest's distance from the site, Å": 0.0, "largest move of a host atom, Å": 0.06, "strain energy of the fixed cell, eV": 0.01, "atoms around the guest (x y z from it, Å)": "Al 1.47 1.47 1.47; Al 1.47 1.47 -1.47; Al 1.47 -1.47 1.47; Al -1.47 1.47 1.47; Al -1.47 1.47 -1.47; Al 1.47 -1.47 -1.47; Al -1.47 -1.47 1.47; Al -1.47 -1.47 -1.47; Ni 2.87 0.00 0.00; Ni -2.87 0.00 0.00; Ni 0.00 0.00 -2.87; Ni 0.00 2.87 0.00; Ni 0.00 0.00 2.87; Ni 0.00 -2.87 0.00"}}, "on the Al site": {"solution energy, eV": {"against pure Al": {"r²SCAN": 1.01, "PBEsol": 0.85, "RPBE": 0.84, "optB86b-vdW": 0.84}, "Ni-rich": {"r²SCAN": -0.33, "PBEsol": -0.49, "RPBE": -0.43, "optB86b-vdW": -0.47}, "Al-rich (where Ni vacancies cost nothing)": {"r²SCAN": 0.72, "PBEsol": 0.63, "RPBE": 0.61, "optB86b-vdW": 0.59}}, "agreement": "r²SCAN, PBEsol, RPBE and optB86b-vdW put its value against pure Al from 0.84 to 1.01 eV, a spread of 17% of r²SCAN's value.", "in r²SCAN": {"guest's nearest atoms' distances, Å": {"Ni": [2.6, 2.6, 2.6, 2.6, 2.6, 2.6, 2.6, 2.6], "Al": [2.78, 2.78, 2.79, 2.79, 2.79, 2.79]}, "guest's Bader charge, e": -0.84, "guest's Bader volume, Å³": 16.7, "guest's moment, μB": 0.0, "relaxation volume, Å³": 2.2, "those distances in the perfect crystal, Å": {"Ni": [2.48, 2.48, 2.48, 2.48, 2.48, 2.48, 2.48, 2.48], "Al": [2.86, 2.86, 2.86, 2.86, 2.86, 2.86]}, "guest's distance from the site, Å": 0.0, "largest move of a host atom, Å": 0.12, "strain energy of the fixed cell, eV": 0.0, "atoms around the guest (x y z from it, Å)": "Ni 1.50 1.50 1.50; Ni -1.50 -1.50 -1.50; Ni -1.50 -1.50 1.50; Ni 1.50 -1.50 -1.50; Ni -1.50 1.50 1.50; Ni 1.50 1.50 -1.49; Ni 1.50 -1.50 1.50; Ni -1.50 1.50 -1.49; Al 0.00 0.00 -2.78; Al 0.00 0.00 2.78; Al 0.00 2.79 0.00; Al 0.00 -2.79 0.00; Al -2.79 0.00 0.00; Al 2.79 0.00 0.00"}}}, "compared": {"Ni-rich": {"lowest of these sites": {"r²SCAN": "Al site", "PBEsol": "Al site", "RPBE": "Al site", "optB86b-vdW": "Al site"}, "each route's highest saddle over the guest on its lowest site, eV": {"by Ni vacancies": {"r²SCAN": 3.93, "PBEsol": 3.97, "RPBE": 3.61, "optB86b-vdW": 3.78}, "by Al vacancies": {"r²SCAN": 3.04, "PBEsol": 2.9, "RPBE": 2.53, "optB86b-vdW": 2.66}}, "lowest of these routes": {"r²SCAN": "by Al vacancies", "PBEsol": "by Al vacancies", "RPBE": "by Al vacancies", "optB86b-vdW": "by Al vacancies"}}, "Al-rich (where Ni vacancies cost nothing)": {"lowest of these sites": {"r²SCAN": "Ni site", "PBEsol": "Ni site", "RPBE": "Ni site", "optB86b-vdW": "Ni site"}, "each route's highest saddle over the guest on its lowest site, or in a pair with a vacancy where that lies lower, eV": {"by Ni vacancies": {"r²SCAN": 2.76, "PBEsol": 2.61, "RPBE": 2.37, "optB86b-vdW": 2.45}, "by Al vacancies": {"r²SCAN": 6.1, "PBEsol": 6.01, "RPBE": 5.45, "optB86b-vdW": 5.59}}, "such a pair's depth under the lowest site, with its vacancy paid for and with no clusters, eV": {"on Ni sites": {"r²SCAN": 0.04, "PBEsol": 0.02, "RPBE": 0.02, "optB86b-vdW": 0.02}}, "lowest of these routes": {"r²SCAN": "by Ni vacancies", "PBEsol": "by Ni vacancies", "RPBE": "by Ni vacancies", "optB86b-vdW": "by Ni vacancies"}}}, "notes_on_the_results": {"doubts": ["The route by Ni vacancies has doubts, which its own record lists.", "The route by Al vacancies has doubts, which its own record lists."]}, "run_times": ["r²SCAN relaxation of the perfect supercell, in our DFT code (108 atoms): 32 s on 16 vCPUs (AMD EPYC).", "r²SCAN single points at the full cutoff, on the fine mesh with a search for lower electronic states, and on the coarse mesh, in our DFT code, 2 runs (108 atoms): 1,017 to 1,133 s each on 16 vCPUs (AMD EPYC).", "single points in PBEsol, RPBE, optB86b-vdW, in our DFT code, 3 runs (108 atoms): 93 to 184 s each on 8 vCPUs (AMD EPYC).", "relaxations of a reference crystal or molecule in each functional, in our DFT code, 8 runs (1 to 2 atoms): 6 to 23 s each on 8 vCPUs (AMD EPYC, Intel Xeon).", "a search for single sites' forms with the learned potential PET-OMat-S 1.0, which only proposes structures, 2 runs (108 atoms): 54 to 59 s each on 4 vCPUs (AMD EPYC).", "r²SCAN relaxations of one site, in our DFT code, 2 runs (108 atoms): 53 to 119 s each on 8 vCPUs (AMD EPYC, Intel Xeon).", "r²SCAN single points at the full cutoff, on the fine mesh with a search for lower electronic states, and on the coarse mesh, in our DFT code (108 atoms): 611 s on 32 vCPUs (AMD EPYC)."]}